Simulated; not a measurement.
{"formula": "NaHg2InS4", "space_group": "I-42m", "property": "effective masses", "method": {"name": "r²SCAN+rVV10 without spin–orbit coupling or phonons, as the bare bands' conductivity masses, averaged over each edge's carriers at 300 K", "program": "The DFT code and BoltzTraP2 26.3.1", "known_error": "In our tests against HSE06 with spin–orbit coupling, r²SCAN's mean masses were 8% off for the electrons of 12 semiconductors and 13% off for the holes of nine, which were mostly too light."}, "notes": ["A carrier's mass is the harmonic mean over directions.", "The distance to the next band is the least at one k-point, among the states within 0.1 eV of the edge.", "The remaining notes are on the crystal's structure and ground state.", "Without spin–orbit coupling, a narrow gap in r²SCAN+rVV10 of a compound of Sb, Te, Hg or Tl can be too wide as well as too narrow."], "values": {"electron_mass_mₑ": 0.16, "electron_masses_by_direction_mₑ": {"in the ab plane": 0.15, "along c": 0.16}, "electron_density_of_states_mass_mₑ": 0.15, "effective_density_of_conduction_states_at_300_K_per_cm3": 1.4e+18, "conduction_bottom_at": "Γ", "distance_to_the_next_conduction_band_eV": 2.74, "hole_mass_mₑ": 0.79, "hole_masses_by_direction_mₑ": {"in the ab plane": 0.93, "along c": 0.61}, "hole_density_of_states_mass_mₑ": 0.81, "effective_density_of_valence_states_at_300_K_per_cm3": 1.8e+19, "valence_top_at": "Γ", "distance_to_the_next_valence_band_eV": 0.07}, "structure": {"cell": {"a": 6.113, "c": 11.075}, "sites": [["Na", "2a", 0, 0, 0], ["Hg", "4d", 0, 0.5, 0.25], ["In", "2b", 0, 0, 0.5], ["S", "8i", 0.2351, 0.2351, 0.3744]], "relaxed_in": "r²SCAN+rVV10", "starting_structure": "a calculated one from the Alexandria database"}, "ground_state": {"method": "r²SCAN+rVV10", "program": "dft", "energy_above_hull_meV_per_atom": 71, "magnetic_order": "none"}, "run_times": {"this_property": ["r²SCAN+rVV10 single point with band energies (8 atoms, 5×5×5 k-mesh, bands at 30 k-points): 24 s on 4 vCPUs (Intel Xeon).", "r²SCAN+rVV10 single point with band energies, 5 runs (8 atoms, 5×5×5 k-mesh): from 12 s (bands at 89 k-points) to 26 s (bands at 320 k-points) on 16 vCPUs (Intel Xeon), summing to 99 s.", "BoltzTraP2, band interpolation and Boltzmann transport (8 atoms, 4 bands, 452 irreducible k-points): 13 s on 4 vCPUs (AMD EPYC).", "Together these used 29 vCPU-minutes."]}}